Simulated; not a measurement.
{"formula": "Bi2CuSbO6", "space_group": "P2_1/c", "property": "doping limits", "method": {"name": "r²SCAN supercells of the charged native defects, at one k-point, corrected for their size, and set against HSE06's band edges", "program": "VASP 6.6.1, with our DFT code for the band edges and the permittivity, and pydefect 0.10.1 for the correction", "known_error": "Where two crystals' limits differed by 0.75 eV or more, the one with the lower value had reached the higher measured carrier density in 26 of 26 p-type pairs, mostly against three oxides, and 36 of 47 n-type ones, and in wide gaps the limits can be too hopeful by 0.7 eV or more."}, "notes": ["The limits are from vacancies of Bi, Cu, Sb and O; interstitial Bi, Cu, Sb and O; the antisites O on Cu, O on Bi, O on Sb, Cu on O, Bi on O, Bi on Cu, Sb on O, Sb on Cu, Sb on Bi, Cu on Bi, Cu on Sb and Bi on Sb. Net charges are in brackets, with any spin. With its electrons paired, each is taken at its usual charges, or, if it has none, at growing charges of both signs, up to one that is too great for it, and beyond 4 only as far as its ions' full charges lead. Unpaired electrons are tried where one of those states has a level for them. A listed state needn't be the defect's stable one anywhere in the gap, and at a high charge may include carriers that the host traps beside it. The supercell has 80 atoms, and its images lie 11.1 Å apart. There, at one mean-value k-point, away from Γ, VASP relaxed 183 defect structures with PBEsol, and then, with r²SCAN, each defect's best at each charge that it held. A relaxation stops, often at its first step in the second functional, once it is predicted to gain under 4 meV more in the first or 8 meV in the second, and that gain is counted. One that runs out of steps may have up to 50 meV left. The size correction (after Kumagai and Oba) uses a static permittivity of 26 to 196 by axis.", "A limit is the Fermi level at which the first of these native defects costs nothing, and says nothing of whether a dopant dissolves or is shallow.", "The remaining notes are on the crystal's structure and ground state.", "r²SCAN binds monovalent Cu in oxides too weakly against divalent Cu and the metal, by about 0.1 eV for each Cu atom in our test against measurement. So it makes Cu₂O unstable against CuO and Cu, though the real one is stable.", "r²SCAN puts Cu's and Ag's filled d levels too high, so such a compound's gap is typically 0.8 to 1.5 eV too narrow, and can close.", "With spin–orbit coupling a gap in r²SCAN is usually too narrow, so it needn't be nearer the real one than the gap without."], "structure": {"cell": {"a": 5.828, "b": 6.482, "c": 9.003, "beta": 126.53}, "sites": [["Bi", "4e", 0.257, 0.0576, 0.756], ["Cu", "2a", 0, 0, 0], ["Sb", "2d", 0.5, 0, 0.5], ["O", "4e", 0.1549, 0.1194, 0.4582], ["O", "4e", 0.3316, 0.7179, 0.4405], ["O", "4e", 0.362, 0.0478, 0.2347]], "relaxed_in": "r²SCAN", "starting_structure": "a calculated one from the Alexandria database"}, "values": {"host_band_gap_eV": 2.88, "p_type_limit_above_valence_band_eV": null, "n_type_limit_below_conduction_band_eV": 1.93, "growth_for_these_limits": "the best for each doping"}, "ground_state": {"method": "r²SCAN", "program": "our DFT code", "energy_above_hull_meV_per_atom": 99, "magnetic_order": "none"}, "notes_on_the_results": {"notes": ["Aligned by the mean electrostatic potential, HSE06's valence-band top lies 0.93 eV below r²SCAN's, and its conduction-band bottom 0.17 eV above r²SCAN's, whose gap is 1.78 eV with the supercell's settings. These values leave out spin–orbit coupling, which narrows the ground state's gap by 0.37 eV. HSE06 can make a gap this wide too narrow, and both limits too hopeful. In our tests the limits were up to 0.7 eV too hopeful in main-group oxides and nitrides, and the gaps fell shortest in salts, while those of titanates and a tantalate were about right. The chemical potentials are bounded by the crystal's competing phases, calculated in our DFT code with r²SCAN at 0 K, and by O₂ at 1000 K and 1 bar, with free energies from CODATA and the NIST-JANAF tables. Any lower form of its own formula is ignored. These energies put the crystal 99 meV per atom above its competing phases of other formulas, so it is taken as level with them, which narrows the chemical potentials' range or fixes them. No growth is in equilibrium with so unstable a crystal. Its own atoms' chemical potentials are on average 0.10 eV higher than those that are used, and one element's may be many times that, which could shift a limit either way.", "p-type limit: not settled, since the whole cell rearranged around interstitial Bi (5+) and one form of interstitial Sb (5+), which might pin first. The structures that did settle put it at 0.57 eV or more, counted from the valence-band top into the gap. With the Fermi level at that value, Bi on Cu (2+) costs nothing. This is with chemical potentials, counted from the elements at 0 K, of −0.99 eV for Bi, 0.00 eV for Cu, −1.94 eV for Sb and −1.54 eV for O, in equilibrium with elemental Cu, solid Bi₂CuO₄ from the Materials Project, solid BiSbO₄ from the Materials Project and solid CuO from the Materials Project.", "In that growth, with the Fermi level at the valence-band top, the formation energies, in the order in which the donors would pin it, are −1.14 eV for Bi on Cu (2+), −0.39 eV for interstitial Cu (+), −0.71 eV for the O vacancy (2+), −1.56 eV for Bi on O (5+), −0.60 eV for interstitial Bi (3+), −0.81 eV for interstitial Sb (5+), −0.65 eV for Sb on O (5+), −0.18 eV for interstitial Sb (3+), 0.06 eV for Sb on Cu (2+), 0.44 eV for Bi on O (3+), 1.16 eV for Sb on O (3+), 1.26 eV for interstitial Bi (2+, spin 1/2), 0.68 eV for Bi on Cu (+, spin 1/2), 1.97 eV for Bi on O (2+, spin 1/2), 2.06 eV for interstitial Sb (2+, spin 1/2), 1.18 eV for Cu on O (+), 2.67 eV for Sb on O (2+, spin 1/2), 1.97 eV for Sb on Cu (+, spin 1/2), 3.03 eV for Bi on O (+) and 3.82 eV for Sb on O (+). Bi on Cu (2+) has 6 O at 2.25 to 2.49 Å, where Cu had 2 O at 1.92 Å.", "n-type limit: 1.93 eV, counted from the conduction-band bottom into the gap. With the Fermi level there, the Cu vacancy (−) costs nothing. This is with chemical potentials, counted from the elements at 0 K, of −0.92 eV for Bi, 0.00 eV for Cu, −1.88 eV for Sb and −1.57 eV for O, in equilibrium with elemental Cu, solid Bi₂CuO₄ from the Materials Project, solid BiSbO₄ from the Materials Project and solid Bi₃SbO₇ from the Materials Project.", "In that growth, with the Fermi level at the conduction-band bottom, the formation energies, in the order in which the acceptors would pin it, are −1.93 eV for the Cu vacancy (−), −4.37 eV for Cu on Sb (3−, spin 1/2), −5.59 eV for the Sb vacancy (4−, spin 1/2), −6.93 eV for the Sb vacancy (5−), −3.90 eV for the Bi vacancy (3−), −5.06 eV for Cu on Sb (4−), −2.49 eV for Cu on Bi (2−), −4.83 eV for O on Bi (4−, spin 1/2), −5.18 eV for O on Bi (5−), −3.10 eV for O on Bi (3−), −7.07 eV for O on Sb (7−), −1.99 eV for Bi on Sb (2−), −0.92 eV for Cu on Bi (−, spin 1/2), −4.29 eV for O on Sb (5−), −1.29 eV for interstitial O (2−), −0.62 eV for Bi on Sb (−, spin 1/2), −1.48 eV for interstitial O (3−, spin 1/2), −0.64 eV for O on Cu (2−, spin 1/2), −0.28 eV for O on Cu (3−), −0.09 eV for O on Bi (2−, spin 1/2), 0.26 eV for Cu on O (4−, spin 1/2), 0.41 eV for Cu on O (3−), 1.00 eV for Cu on O (2−, spin 1/2), 3.33 eV for Sb on O (3−), 1.42 eV for O on Cu (−), 1.65 eV for Cu on O (−), 3.42 eV for Bi on O (2−, spin 1/2), 1.86 eV for O on Bi (−), 3.93 eV for Sb on O (2−, spin 1/2), 3.79 eV for Bi on O (−) and 4.35 eV for Sb on O (−). Where a defect costs more at a greater charge, by these energies it never takes that charge with the Fermi level in the gap. For a lower form of O on Cu (3−), O on Sb (6−) and Bi on O (3−) there is only a rough estimate from PBEsol, by which each would pin the Fermi level later. Around the Cu vacancy (−), its 2 nearest O (at first 1.92 Å away) move about 0.2 Å outwards.", "The O vacancy (+), interstitial Sb (4+), O on Cu (+), O on Bi (+), O on Sb (+), Cu on O (3+), Cu on O (2+), Bi on O (4+), Bi on Cu (4+), Bi on Cu (3+), Sb on O (7+), Sb on O (4+), Sb on O (6+), Sb on Cu (4+), Sb on Cu (3+), Sb on Bi (2+), Sb on Bi (+), the Bi vacancy (2−), interstitial O (−), O on Sb (−), O on Sb (3−) and O on Sb (4−) are left out, since each doesn't hold that charge here, and takes electrons from the valence band or from distant atoms. Whether a defect holds a charge was tested only in PBEsol or r²SCAN, so a state that is left out might be held with the Fermi level between r²SCAN's band edge and HSE06's. One of the runs for O on Bi (+) gave no usable energy, so a cheaper form may have been missed."]}, "run_times": {"this_property": ["Our DFT code, r²SCAN single point (20 atoms, 36 k-points): 15 s on 4 vCPUs (AMD EPYC).", "Our DFT code, HSE06 single point with band energies (20 atoms, 36 k-points, bands at 4 k-points): 81 s on 16 vCPUs (AMD EPYC).", "Our DFT code, r²SCAN single point with band energies (20 atoms, 80 k-points, bands at 4 k-points): 35 s on 4 vCPUs (Intel Xeon).", "Our DFT code, r²SCAN DFPT Γ-point phonons, permittivity and Born charges with their ground state (20 atoms, 54 k-points, further k-points of its own for the field's response): 2.1 min on 16 vCPUs (Intel Xeon).", "Our DFT code, r²SCAN DFPT Γ-point phonons with their ground state (20 atoms, 224 k-points): 2.3 min on 16 vCPUs (AMD EPYC).", "pydefect, finite-size charge corrections, 235 runs: 2 to 4 s each on 4 vCPUs, summing to 11 min.", "Its runs, timed or not, include those on the perfect crystal, and any on an element, but not those behind its hull of competing phases."]}}